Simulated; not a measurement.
{"material": "Hf0.5Zr0.5O2 with La on 6.25% of the cation sites and Cl on 3.12% of the anion sites, stress-free", "series": ["Hf0.5Zr0.5O2 with 2 La on cation sites and 2 X on anion sites, in a cell of 32 formula units, stress-free: the element X changes", "Hf0.5Zr0.5O2 with 2 X on cation sites and 2 Cl on anion sites, in a cell of 32 formula units, stress-free: the element X changes", "Hf0.5Zr0.5O2 with n La on cation sites and n Cl on anion sites, in a cell of 32 formula units, stress-free: the number n changes", "Fluorite oxides with 2 La on cation sites and 2 Cl on anion sites, in a cell of 32 formula units, stress-free: the host changes"], "method": "Plane-wave PAW DFT in our DFT code, with static nuclei, in a neutral periodic cell of 32 formula units, Hf15Zr15La2O62Cl2. Structures were searched with the learned potential PET-MAD, which also proposed the steps, and relaxed on r²SCAN+rVV10's forces at the k-point (¼, ¼, ¼). Values in r²SCAN, PBEsol and LDA are each relaxed again in that functional, on its own lattice, and HSE06's are single points on the r²SCAN+rVV10 structures. Energies, gaps and charges are taken on four k-points that include Γ, after a search for lower electronic states, which also tries spin in the main method, and in the others if the gap is narrow. A gap is between the last filled and the first empty level there, a defect's included. The smooth cutoff is centred at 570 eV, or 510 eV in HSE06. The cell's edges are free and its angles held. The polar phase's long axis is a, its polar and spacer layers alternate along b, and its polar axis is c. Space groups are those of the pure oxides. The starting state was tested for a plateau by relaxing its atoms further, towards 0.001 eV/Å, and then its cell if they moved, and any fall of over 0.5 meV per formula unit was kept. The reversed states and any minimum on a route weren't tested so. The cations are in one fixed quasi-random arrangement. Coordinations are Hoppe's effective ones, with their weighted bond lengths. The dopants' and vacancies' sites aren't searched again in the reversed state, so it can differ in energy. Uniform reversal is a climbing elastic band on which the rows of anions along c are held in step, as is the ions' net shift along a and b. The atoms are otherwise free. A barrier is its top over the starting state. That top wasn't tested for a second unstable direction, so a lower way may lie beside it. The polarisation is half the charge that a reversal moves along c, by Berry phases. Those phases, and the images' and the reversed state's energies, are at (¼, ¼, ¼). The steepest slope is the field along c at which the band's own path would run downhill throughout. Nothing is relaxed in a field, so it only estimates the intrinsic coercive field. Real films switch by nuclei and moving walls, at lower fields. The free path holds no atoms, and its barrier depends on the cell's size. It was searched with PET-MAD, on which its way between the saddles rests. The other methods have only the saddle that is highest in the main one.", "known_errors": ["The checks against measurements give mean differences, for r²SCAN+rVV10 unless another method is named. Our marks were set beforehand. A value's is in brackets, and changes between compositions or stresses have to be within 50% of their size, with 80% going the right way.", "The polarisation by the tetragonal route, against spontaneous ones inferred from Y-doped HfO2 films: 12% off on 3 values (mark 20%). This met our marks.", "That polarisation, against √3 times the remanent one of (111) HfO2 films with Ce, Y or Zr: 2.1 times as large on 5 values (mark 20%); the changes are 46% off; 2 of 2 go the right way. This missed our marks. A remanent value counts only the part of a film that is polar and switches.", "The steepest slope of a uniform reversal's energy against its polarisation, on the route where it's least, against the coercive fields along c of (111) HfO2 films with Ce, Y or Zr: 7.7 times as large on 5 values (mark 50%). This missed our marks. Films switch by nuclei and moving walls.", "Barriers have no measured values. Other dopants weren't checked, nor the effects of vacancies or strain.", "VASP's r²SCAN+rVV10 differs by 4% on 22 barriers (of 74 meV per formula unit on average).", "In undoped crystals, on 24 barriers (of 106 meV per formula unit on average), the differences from the RPA are 5% for r²SCAN+rVV10, 7% for r²SCAN, 5% for PBEsol, 9% for LDA and 12% for HSE06.", "The free path is searched twice, the second time harder, and the lower sound one is kept. ", "Our DFT code warns that the Berry phases' mesh is coarse, but 2×2×4 k-points changed 15 polarisations by 0.3% at most.", "Another quasi-random arrangement of the dopants changed 48 uniform barriers by 11% on average, and 37 meV per formula unit at most."], "starting_state": {"r²SCAN+rVV10": {"a_b_c_A": [5.316, 5.103, 5.123], "volume_per_cation_site_A3": 34.74, "by_element": {"La": {"coordination": 6.8, "bond_A": 2.412, "bader_charge_e": 2.16}, "Hf": {"coordination": 6.6, "bond_A": 2.141, "bader_charge_e": 2.72}, "Zr": {"coordination": 6.5, "bond_A": 2.148, "bader_charge_e": 2.67}, "O": {"coordination": 3.3, "bond_A": 2.147, "bader_charge_e": -1.35}, "Cl": {"coordination": 3.3, "bond_A": 2.549, "bader_charge_e": -0.69}}, "mean_anion_shifts_from_fluorite_A": {"tetragonal_along_a": 0.363, "polar_along_c": 0.315, "antipolar_along_c": 0.321}}, "gap_eV": {"r²SCAN+rVV10": 4.26, "HSE06": 5.37}}, "uniform_reversal": {"by the tetragonal structure": {"motion": "The threefold oxygens go back through their fluorite sites, and the same layers end polar.", "barrier_meV_per_formula_unit": {"r²SCAN+rVV10": 90.7, "r²SCAN": 74.8, "PBEsol": 80.9, "LDA": 101.7, "HSE06": 68.8}, "polarisation_uC_per_cm2": {"r²SCAN+rVV10": 52.1, "r²SCAN": 49.7, "PBEsol": 52.1, "LDA": 54.3}, "steepest_slope_as_a_field_there_and_back_MV_per_cm": {"r²SCAN+rVV10": [16.3, 12.6], "r²SCAN": [14.5, 13.2], "LDA": [19.0, 15.0]}, "reversed_state's_energy_meV_per_formula_unit": {"r²SCAN+rVV10": 40.4, "r²SCAN": 37.6, "PBEsol": 37.1, "LDA": 40.7}, "no_field": "In PBEsol the band takes another way, or is too irregular for one.", "r²SCAN+rVV10": {"tetragonal_minimum": "a distorted one, in which only 20% of the Hf and Zr that could have eight bonds keep them", "anions'_mean_travel_against_the_cations_A": 0.61, "effective_charge_of_an_anion_over_that_travel_e": -1.85, "images": {"charge_switched_uC_per_cm2": [0.0, 7.7, 15.6, 24.3, 33.6, 39.4, 40.2, 49.8, 59.5, 67.3, 81.7, 94.7, 104.2], "energy_meV_per_formula_unit": [0.0, 11.9, 38.4, 61.7, 67.5, 61.2, 52.9, 64.3, 83.9, 90.8, 79.2, 54.8, 40.4], "largest_force_left_eV_per_A": 0.06}}, "top": {"r²SCAN+rVV10": {"a_b_c_A": [5.387, 5.139, 5.161], "volume_per_cation_site_A3": 35.72, "by_element": {"La": {"coordination": 7.4, "bond_A": 2.416, "bader_charge_e": 2.16}, "Hf": {"coordination": 5.9, "bond_A": 2.113, "bader_charge_e": 2.72}, "Zr": {"coordination": 5.9, "bond_A": 2.121, "bader_charge_e": 2.67}, "O": {"coordination": 3.0, "bond_A": 2.125, "bader_charge_e": -1.35}, "Cl": {"coordination": 3.2, "bond_A": 2.539, "bader_charge_e": -0.7}}, "mean_anion_shifts_from_fluorite_A": {"tetragonal_along_a": 0.351, "polar_along_c": -0.072, "antipolar_along_c": -0.144}}, "gap_eV": {"r²SCAN+rVV10": 4.27, "HSE06": 5.37}}}, "with the layers changing roles": {"motion": "The spacer layers turn polar as the polar ones turn into spacers. Halfway is the Pbcn structure, or the tetragonal one where the antipolar shift vanishes.", "no_band_to_a_reversed_state": "In r²SCAN+rVV10 the reversed state distorted past our own limits for counting it as that phase, or changed its variant. It ended 0.29 Å rms from the pure polar phase, with 5 atoms over 0.7 Å from its sites, and 21% of the way to the Pbcn phase."}, "across the cation planes": {"motion": "The threefold oxygens go on through a plane of cations, by the Pbcm structure. That moves charge the opposite way to the other two routes.", "barrier_meV_per_formula_unit": {"r²SCAN+rVV10": 105.6, "r²SCAN": 112.9, "PBEsol": 106.9, "LDA": 106.4, "HSE06": 126.6}, "polarisation_uC_per_cm2": {"r²SCAN+rVV10": 59.1, "r²SCAN": 60.6, "PBEsol": 59.6, "LDA": 59.3}, "steepest_slope_as_a_field_there_and_back_MV_per_cm": {"r²SCAN+rVV10": [13.3, 12.1], "r²SCAN": [13.8, 12.6], "PBEsol": [14.0, 12.9], "LDA": [14.8, 13.6]}, "reversed_state's_energy_meV_per_formula_unit": {"r²SCAN+rVV10": 10.7, "r²SCAN": 11.1, "PBEsol": 10.6, "LDA": 11.5}, "r²SCAN+rVV10": {"anions'_mean_travel_against_the_cations_A": 0.634, "effective_charge_of_an_anion_over_that_travel_e": -2.02, "images": {"charge_switched_uC_per_cm2": [0.0, 7.3, 17.1, 29.4, 43.8, 59.8, 75.0, 88.8, 100.7, 110.4, 118.2], "energy_meV_per_formula_unit": [0.0, 7.6, 31.7, 66.2, 95.0, 105.6, 96.0, 71.6, 41.7, 18.6, 10.7], "largest_force_left_eV_per_A": 0.04}}, "top": {"r²SCAN+rVV10": {"a_b_c_A": [5.349, 5.048, 5.084], "volume_per_cation_site_A3": 34.32, "by_element": {"La": {"coordination": 6.5, "bond_A": 2.402, "bader_charge_e": 2.15}, "Hf": {"coordination": 6.2, "bond_A": 2.123, "bader_charge_e": 2.71}, "Zr": {"coordination": 6.1, "bond_A": 2.134, "bader_charge_e": 2.66}, "O": {"coordination": 3.1, "bond_A": 2.125, "bader_charge_e": -1.34}, "Cl": {"coordination": 3.5, "bond_A": 2.632, "bader_charge_e": -0.72}}, "mean_anion_shifts_from_fluorite_A": {"tetragonal_along_a": 0.371, "polar_along_c": 0.631, "antipolar_along_c": 0.631}}, "gap_eV": {"r²SCAN+rVV10": 4.12, "HSE06": 5.15}}}}, "easiest_uniform_route": {"r²SCAN+rVV10": "by the tetragonal structure", "r²SCAN": "by the tetragonal structure", "PBEsol": "by the tetragonal structure", "LDA": "by the tetragonal structure", "HSE06": "by the tetragonal structure"}, "lowest_free_path_found": {"search": "PET-MAD relaxed 8 paths, towards 2 reversed states. The one that was kept, by its r²SCAN+rVV10 top, began as the route across the cation planes, taken by single rows of oxygen. It has 5 high summits in PET-MAD, of which r²SCAN+rVV10 refined 1.", "barrier_meV_per_formula_unit": {"r²SCAN+rVV10": 37.6, "r²SCAN": 41.1, "PBEsol": 38.2, "LDA": 38.6, "HSE06": 44.7}, "PET-MAD": {"deepest_well_on_the_way_under_both_polar_states_meV_per_formula_unit": 15}, "r²SCAN+rVV10": {"barrier_eV_per_cell": 1.2, "barrier_over_the_lowest_uniform_one": 0.41, "rows_of_oxygen_at_the_top": {"under a fifth of the way": 0, "on their way": 3, "over four fifths of the way": 5}}, "top": {"r²SCAN+rVV10": {"a_b_c_A": [5.315, 5.074, 5.123], "volume_per_cation_site_A3": 34.54, "by_element": {"La": {"coordination": 6.3, "bond_A": 2.394, "bader_charge_e": 2.15}, "Hf": {"coordination": 6.6, "bond_A": 2.142, "bader_charge_e": 2.72}, "Zr": {"coordination": 6.4, "bond_A": 2.143, "bader_charge_e": 2.66}, "O": {"coordination": 3.3, "bond_A": 2.143, "bader_charge_e": -1.35}, "Cl": {"coordination": 3.5, "bond_A": 2.582, "bader_charge_e": -0.7}}, "mean_anion_shifts_from_fluorite_A": {"tetragonal_along_a": 0.336, "polar_along_c": 0.814, "antipolar_along_c": 0.81}}, "gap_eV": {"r²SCAN+rVV10": 4.06, "HSE06": 5.15}}}, "changes": {"from": "Hf0.5Zr0.5O2, stress-free", "the barrier to uniform reversal by the tetragonal structure, in meV per formula unit": {"r²SCAN+rVV10": 28.5, "r²SCAN": 13.7, "PBEsol": 21.7, "LDA": 44.8, "HSE06": 9.4, "methods_agree_on_the_sign": "yes"}, "the barrier to uniform reversal across the cation planes, in meV per formula unit": {"r²SCAN+rVV10": -42.6, "r²SCAN": -48.9, "PBEsol": -45.5, "LDA": -41.9, "HSE06": -54.9, "methods_agree_on_the_sign": "yes"}, "the barrier on the lowest free path found, in meV per formula unit": {"r²SCAN+rVV10": -19.2, "r²SCAN": -20.3, "PBEsol": -18.1, "LDA": -17.3, "methods_agree_on_the_sign": "yes"}, "the polarisation that reverses by the tetragonal structure, in μC/cm²": {"r²SCAN+rVV10": -1.7, "r²SCAN": -2.3, "PBEsol": -2.4, "LDA": -2.4, "methods_agree_on_the_sign": "yes"}, "the polarisation that reverses across the cation planes, in μC/cm²": {"r²SCAN+rVV10": -8.2, "r²SCAN": -7.9, "PBEsol": -7.4, "LDA": -7.4, "methods_agree_on_the_sign": "yes"}}, "r²SCAN+rVV10_structure_at_the_top_by_the_tetragonal_structure": {"cell_A": [[10.774, 0.0, 0.0], [0.0, 10.278, 0.0], [0.0, 0.0, 10.322]], "fractional_positions": {"La": "0.9936 0.0006 0.0260; 0.2453 0.4902 0.2731", "Hf": "0.9870 0.9830 0.5183; 0.0316 0.2144 0.7516; 0.9814 0.4859 0.5293; 0.0133 0.7424 0.2940; 0.2492 0.2426 0.5210; 0.2462 0.7479 0.5300; 0.5047 0.2403 0.2665; 0.5275 0.2448 0.7796; 0.4971 0.4992 0.0271; 0.4963 0.4894 0.5034; 0.4939 0.7417 0.2741; 0.7656 0.0012 0.7770; 0.7402 0.2439 0.0337; 0.7324 0.2550 0.5212; 0.7274 0.7447 0.0313", "Zr": "0.0046 0.2438 0.2867; 0.9821 0.5319 0.0554; 0.0101 0.7453 0.7709; 0.2428 0.9862 0.2773; 0.2755 0.0066 0.7819; 0.2602 0.2237 0.0379; 0.3075 0.5223 0.7499; 0.2370 0.7470 0.0269; 0.4996 0.0002 0.0272; 0.4834 0.0017 0.5156; 0.5172 0.7578 0.7745; 0.7557 0.0087 0.2785; 0.7527 0.5083 0.2814; 0.7476 0.5139 0.7725; 0.7320 0.7607 0.5109", "O": "0.1526 0.1285 0.1652; 0.0915 0.1002 0.4012; 0.1689 0.1165 0.6494; 0.1329 0.1378 0.8969; 0.0720 0.3736 0.1503; 0.1410 0.3436 0.4011; 0.0876 0.3562 0.6363; 0.1257 0.6318 0.1552; 0.0936 0.6154 0.4213; 0.1724 0.6294 0.6667; 0.0808 0.6557 0.9263; 0.1002 0.8677 0.1685; 0.1522 0.8577 0.4006; 0.0882 0.8611 0.6326; 0.1765 0.8804 0.8915; 0.3985 0.1220 0.1482; 0.3418 0.1234 0.3953; 0.4147 0.1370 0.6446; 0.3724 0.1450 0.8956; 0.3578 0.3711 0.1118; 0.4119 0.3691 0.3752; 0.3397 0.3948 0.6031; 0.4374 0.4049 0.8573; 0.3940 0.6297 0.1386; 0.3597 0.6369 0.4059; 0.4294 0.6284 0.6421; 0.3561 0.6578 0.8885; 0.3338 0.8861 0.1286; 0.3995 0.8830 0.3784; 0.3401 0.8841 0.6343; 0.4281 0.9060 0.8711; 0.6395 0.1124 0.1573; 0.5953 0.1273 0.4068; 0.6680 0.1374 0.6654; 0.6116 0.1180 0.9109; 0.5893 0.3522 0.1270; 0.6484 0.3732 0.3846; 0.5886 0.3741 0.6319; 0.6718 0.3589 0.8802; 0.6368 0.6095 0.1516; 0.5997 0.6234 0.3978; 0.6666 0.6437 0.6573; 0.5982 0.6190 0.9004; 0.5709 0.8447 0.1186; 0.6452 0.8682 0.3674; 0.5865 0.8766 0.6233; 0.6677 0.8591 0.8760; 0.8775 0.1504 0.1670; 0.8442 0.1231 0.4202; 0.9180 0.1026 0.6605; 0.8481 0.1296 0.9027; 0.8241 0.4089 0.1234; 0.8973 0.3814 0.3795; 0.8310 0.3842 0.6235; 0.8830 0.6503 0.1746; 0.8463 0.6222 0.4207; 0.9169 0.6056 0.6733; 0.8372 0.6212 0.9212; 0.8133 0.8943 0.1249; 0.8991 0.8786 0.3742; 0.8324 0.8836 0.6169; 0.9096 0.8837 0.8547", "Cl": "0.1785 0.4121 0.9103; 0.9229 0.3774 0.8782"}}, "run_times": ["tighter r²SCAN+rVV10 relaxations of the phases in our DFT code, 15 runs (96 atoms): 54 to 193 s each on 8 vCPUs (AMD EPYC 9755, Intel Xeon Platinum 8124M).", "one route's r²SCAN+rVV10 relaxations and elastic bands in our DFT code, with starts and steps from PET-MAD, 4 runs (96 atoms): 225 to 2,466 s each on 8 vCPUs (AMD EPYC 9755).", "a search for paths with PET-MAD, and its r²SCAN+rVV10 saddles in our DFT code, 2 runs (96 atoms): 979 to 1,666 s each on 16 vCPUs (AMD EPYC 9755).", "r²SCAN+rVV10 single points in our DFT code, with a search for lower electronic states and Bader charges (96 atoms): 2,014 s on 8 vCPUs (AMD EPYC 9755).", "the phases, bands and saddle relaxed again in r²SCAN, in our DFT code, with steps from PET-MAD (96 atoms): 1,706 s on 8 vCPUs (AMD EPYC 9755).", "tighter r²SCAN relaxations of the phases in our DFT code (96 atoms): 342 s on 8 vCPUs (AMD EPYC 9755).", "r²SCAN single points in our DFT code, with a search for lower electronic states (96 atoms): 808 s on 8 vCPUs (AMD EPYC 9755).", "the phases, bands and saddle relaxed again in PBEsol, in our DFT code, with steps from PET-MAD (96 atoms): 1,468 s on 8 vCPUs (AMD EPYC 9755).", "tighter PBEsol relaxations of the phases in our DFT code (96 atoms): 337 s on 8 vCPUs (AMD EPYC 9755).", "PBEsol single points in our DFT code, with a search for lower electronic states (96 atoms): 238 s on 8 vCPUs (AMD EPYC 9755).", "the phases, bands and saddle relaxed again in LDA, in our DFT code, with steps from PET-MAD (96 atoms): 2,419 s on 8 vCPUs (AMD EPYC 9755).", "tighter LDA relaxations of the phases in our DFT code (96 atoms): 189 s on 8 vCPUs (AMD EPYC 9755).", "LDA single points in our DFT code, with a search for lower electronic states (96 atoms): 179 s on 8 vCPUs (AMD EPYC 9755).", "HSE06 single points in our DFT code, with a search for lower electronic states (96 atoms): 72 s on one H100.", "r²SCAN+rVV10 single points in our DFT code, with a search for lower electronic states and Berry phases (96 atoms): 1,860 s on 8 vCPUs (AMD EPYC 9755).", "r²SCAN single points in our DFT code, with a search for lower electronic states and Berry phases (96 atoms): 1,991 s on 8 vCPUs (AMD EPYC 9755).", "PBEsol single points in our DFT code, with a search for lower electronic states and Berry phases (96 atoms): 379 s on 8 vCPUs (AMD EPYC 9755).", "LDA single points in our DFT code, with a search for lower electronic states and Berry phases (96 atoms): 505 s on 8 vCPUs (AMD EPYC 9755).", "r²SCAN+rVV10 single points in our DFT code, with a search for lower electronic states, 2 runs (96 atoms): 386 to 402 s each on 8 vCPUs (AMD EPYC 9755)."]}